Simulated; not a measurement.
{"formula": "Ba3LaScS6", "space_group": "R-3c", "property": "band gap under pressure", "method": {"name": "r²SCAN+rVV10, from cells of slightly less and more volume with the shape and atoms relaxed, at 0 K", "program": "dft", "known_error": "In our tests of r²SCAN on nine mostly stiff crystals without moments, the gap's dE/d ln V was on average 1.0 eV from the measured one and its dE/dP 7 meV per GPa, though a soft crystal's error per GPa can be many times that."}, "notes": ["The remaining notes are on the crystal's structure and ground state.", "The gap in r²SCAN+rVV10 is typically 20 to 30% too narrow, by our tests."], "caution": "Some of these results are doubtful; see the notes after them.", "structure": {"cell": {"a": 12.09, "c": 14.207}, "sites": [["Ba", "18e", 0.3749, 0, 0.25], ["La", "6a", 0, 0, 0.25], ["Sc", "6b", 0, 0, 0], ["S", "36f", 0.0241, 0.1827, 0.3899]], "relaxed_in": "r²SCAN+rVV10", "starting_structure": "a guess, made by putting other elements into another crystal's structure, and relaxing or resizing it with learned potentials"}, "values": {"gap_slope_with_pressure_meV_per_GPa": -15.7, "gap_slope_with_log_volume_eV": 0.84, "least_direct_gap_slope_with_log_volume_eV": 1.03, "hydrostatic_bulk_modulus_GPa": 53.5}, "ground_state": {"method": "r²SCAN+rVV10", "program": "dft", "energy_above_hull_meV_per_atom": 0, "band_gap_eV": 2.36, "magnetic_order": "none"}, "notes_on_the_results": {"notes": ["With 2% less and more volume (steps of 0.02 in ln V), and the shape and atoms relaxed, the pressure changes by +1.12 and −1.02 GPa, which is a bulk modulus of 53.5 GPa. Each 1% of volume changes a by 0.38% and c by 0.24%.", "The r²SCAN+rVV10 gap changes by −18 meV when squeezed and by +16 meV when stretched, so dE/d ln V is 0.84 eV and dE/dP is −15.7 meV per GPa.", "The least direct gap changes by −22 meV when squeezed and by +19 meV when stretched, so its dE/d ln V is 1.03 eV and its dE/dP is −19.3 meV per GPa.", "A slope of under 1 eV in the volume is within the method's error, so even its sign is unsure."]}, "run_times": {"this_property": ["r²SCAN+rVV10 relaxation in a fixed cell, 5 runs (22 atoms, 80 k-points): from 12 s (1 step) to 22 s (3 steps) on 16 vCPUs (AMD EPYC), summing to 86 s.", "r²SCAN+rVV10 single point with band energies, 3 runs (22 atoms, 3×3×3 k-mesh, bands at 10 k-points): 8 to 11 s each on 16 vCPUs (AMD EPYC), summing to 29 s.", "Together these used 31 vCPU-minutes."]}}